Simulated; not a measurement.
{"step": "SiBr* + H* → HBr* + Si*", "face": "tetragonal MoSi₂(112)", "about": "Part of a network of reactions for the thermal atomic layer deposition of MoSi2 on itself. The slab was cut from the crystal at rev-vdW-DF2's lattice (a = 3.215, c = 7.867 Å), and is 8.3 Å thick, with its lowest 57% of atoms held and Si outermost. In rev-vdW-DF2 it had the lowest surface energy of 19 endings of 9 low-index faces that aren't polar, each in its smallest cell, at chemical potentials midway between those of the film's equilibria with its two neighbouring solids. In rev-vdW-DF2's tests of this slab with Cl, CO and an adatom, a finer k-mesh than the energies' moved an energy of adsorption by up to 0.02 eV (1.8%), a wider cell (where the site was the same) by 0.03 eV (2.3%), and more held layers by 0.09 eV (7.4%), where the percentages are of those energies' mean size. Its outer atoms shift off their symmetric places, in patterns that lie within 0.02 eV a cell of one another. The film is taken to be this form of the crystal, though it may grow in another, or be amorphous.", "method": "Plane-wave PAW DFT in our DFT code. rev-vdW-DF2 made the structures and vibrations, from starts that learned potentials proposed, and r²SCAN+rVV10, optB88-vdW and RPBE are single points on those structures. optB88-vdW is close kin to rev-vdW-DF2, so their agreement shows little, and RPBE has no dispersion, so it binds large fragments too weakly. A star marks what is adsorbed. Each fragment is alone in its cell on a clean face, where a film that grows is crowded and rough. Energies are electronic, with no zero-point energy unless they say so. The slab is Mo24Si60, with its lowest 48 atoms held, in a cell of 1.24 nm² by 25 Å, with a dipole correction. Its k-mesh is 2×2 shifted for structures and 3×3 for energies, which are extrapolated from a Gaussian smearing of 0.2 eV. Each energy had a search for lower electronic states. rev-vdW-DF2's also tested for a magnet, and the other methods have spin only where it found one. Wavenumbers are with the slab held still, so by the reduced mass the stretch of a bond to one of its atoms is too low, by up to about half where that atom is much the lighter. Reactants and products are each at their lowest found, and apart, from runs that aren't among those timed here. Atoms count as bonded within 1.22 times the sum of their covalent radii plus 0.1 Å, and hollows of different stacking aren't told apart.", "search": "The learned potential PET-MAD began 36 scans and 80 guesses with the bonds half made, and refined the lowest, which it also tried at 24 other places. Another learned potential climbed from 32 copies of the lowest tops. DFT tried 2 of the lowest paths, and a lower one may exist. Moves between sites and conformers are taken to be faster than the step. One calculator jumped between all these structures, which is the likely cause of any warning on its trajectory's energy.", "known_errors": ["Against 15 barriers of small molecules on Ru, Rh, Ir and NiAl, derived from measurements (three are those of functionals that match molecular beams, one of them RPBE), the mean absolute error was 0.41 eV (46% of the mean size) in rev-vdW-DF2, 0.50 (55%) in r²SCAN+rVV10, 0.35 (39%) in optB88-vdW and 0.16 (18%) in RPBE. On average rev-vdW-DF2 put the 7 from the gas 0.56 eV (77%) too low, the 5 splittings on the surface 0.29 eV (31%) too low and the 3 recombinations 0.28 eV (22%) too high. In rev-vdW-DF2, 29 differences between them of over 0.2 eV (0.87 on average) were 58% off, and 86% had the right sign. So rev-vdW-DF2 missed our pass mark (0.2 eV and 25%, with differences under 50% off and 85% right in sign). RPBE met it. Trends between faces are barely tested. No measured case had a halogen, a precursor or a large ligand, or was on Mo or a silicide.", "A random 162 steps were searched again on PET-MAD alone, about three times as hard and from another seed. In rev-vdW-DF2 its top was over 0.1 eV lower (about 14% of a typical barrier) in 24, and that much higher in 11. Only 10 of the lower ones were converged saddles that lead to the products, and those were at most 0.5 eV lower.", "As a test of the program alone, VASP made r²SCAN+rVV10 single points on the same structures for 1099 steps of smaller fragments without spin. Its barriers differed from our DFT code's by a mean 0.004 eV (0.6% of their mean size), and by at most 0.03."], "outcome": "The top is a saddle that was converged on DFT's forces, with a negative curvature along its mode. DFT relaxations from its two sides gave the structures before and after it. Those could stop at 0.05 eV/Å, so either may be a shelf and no true minimum.", "top_above_the_reactants_eV": {"rev-vdW-DF2": 1.33, "r²SCAN+rVV10": 1.59, "optB88-vdW": 1.35, "RPBE": 1.28, "range": "0.31 eV, 22% of their mean size (0.26 eV without RPBE)"}, "reaction_energy_eV": {"rev-vdW-DF2": 1.21, "r²SCAN+rVV10": 1.43, "optB88-vdW": 1.23, "RPBE": 1.19, "range": "0.24 eV, 19% of their mean size (0.22 eV without RPBE)", "signs": "agree"}, "rates": {"about": "By transition-state theory, at kT/h over the highest in free energy of the top and the two sides, with no tunnelling, diffusion or count of equivalent paths. Where two fragments meet, a constant is per site, and is to be multiplied by both coverages. The adsorbate's atoms vibrate harmonically on a rigid slab, with imaginary modes and those under 50 cm⁻¹ raised to that, which understates the entropy of what is loosely bound.", "°C": [200, 300, 400], "forward": {"rev-vdW-DF2_zero_point_change_to_the_top_eV": -0.11, "rev-vdW-DF2_prefactor_over_the_top_at_300_°C_per_s": "6.9e+12", "log10_rate_constant_per_s": {"rev-vdW-DF2": [-0.2, 2.1, 3.8], "r²SCAN+rVV10": [-2.9, -0.1, 1.9], "optB88-vdW": [-0.4, 2.0, 3.6], "RPBE": [0.3, 2.6, 4.1], "range": [3.2, 2.7, 2.2], "range_without_RPBE": [2.7, 2.2, 1.9]}}, "backward": {"rev-vdW-DF2_zero_point_change_to_the_top_eV": -0.07, "rev-vdW-DF2_prefactor_over_the_top_at_300_°C_per_s": "7.4e+11", "log10_rate_constant_per_s": {"rev-vdW-DF2": [11.2, 11.3, 11.4], "r²SCAN+rVV10": [10.9, 11.1, 11.2], "optB88-vdW": [11.2, 11.4, 11.4], "RPBE": [11.6, 11.7, 11.7], "range": [0.7, 0.6, 0.5], "range_without_RPBE": [0.3, 0.3, 0.2]}}}, "in_rev-vdW-DF2": {"apart": {"SiBr*": "Si to 1 Mo and 4 Si", "H*": "H to 1 Si", "HBr*": "no bond to the slab", "Si*": "Si to 1 Mo and 4 Si"}, "along_the_path": {"before": {"eV_against_the_top_on_the_structures_mesh": -1.34, "parting_Si1–Br2_Å": 2.28, "forming_Br2–H3_Å": 3.17, "bonded": "Si to 2 Mo and 4 Si; H to 1 Si"}, "top": {"eV_against_the_top_on_the_structures_mesh": 0.0, "parting_Si1–Br2_Å": 3.24, "forming_Br2–H3_Å": 1.72, "bonded": "Si to 1 Mo and 4 Si; H to 1 Si"}, "after": {"eV_against_the_top_on_the_structures_mesh": -0.07, "parting_Si1–Br2_Å": 4.21, "forming_Br2–H3_Å": 1.51, "bonded": "Si to 1 Mo and 4 Si"}}, "at_the_top": {"bonds_to_the_slab_Å": {"Si1–Si(s)": [2.5, 2.5, 2.54, 2.61], "Si1–Mo(s)": [2.94], "H3–Si(s)": [1.75]}, "own_bonds_Å": {"Br2–H3": 1.72}, "bader_charge_e": -0.32, "bader_charges_e": {"Si1": 0.09, "Br2": -0.36, "H3": -0.06}, "work_function_eV": {"clean": 4.58, "with_it": 5.32}, "d_band_centre_of_the_bonded_atoms_when_clean_eV": -0.28, "largest_move_of_a_slab_atom_Å": 0.47, "wavenumbers_cm-1": "202i 14 87 130 168 243 324 590 724", "structure_Å": "Si1 0.00 0.00 0.74; Br2 0.20 -2.02 3.25; H3 1.00 -2.57 1.83; Si(s) 0.27 -0.28 -1.77; Mo(s) -0.52 2.17 -1.18; Si(s) 1.86 1.27 -0.36; Si(s) -1.33 -1.89 -0.47; Si(s) -2.29 0.76 0.06; Si(s) 1.38 -2.87 0.15"}}, "doubts": ["Some of these results are doubtful; see the notes after them."], "notes_on_the_results": {"doubts": ["SiBr* moves distant atoms of the slab by up to 0.43 Å, so its energy may include a change of the face itself."]}, "run_times": ["a search for a fragment's poses with the learned potential PET-MAD (86 atoms): 206 s on 16 vCPUs (AMD EPYC).", "a search for a step's saddles with the learned potential PET-MAD (87 atoms): 4,577 s on 16 vCPUs (AMD EPYC).", "rev-vdW-DF2 search for a saddle and its ends in our DFT code, with the learned potential PET-MAD choosing the steps (87 atoms): 626 s on 16 vCPUs (AMD EPYC).", "rev-vdW-DF2 relaxation of a slab in our DFT code (84 atoms): 23 s on 16 vCPUs (AMD EPYC).", "rev-vdW-DF2 single point on a slab in our DFT code, with a search for lower electronic states, 3 runs (84 to 87 atoms): 16 to 236 s each on 16 vCPUs (AMD EPYC).", "r²SCAN+rVV10 single point on a slab in our DFT code, with a search for lower electronic states, 2 runs (84 to 87 atoms): 92 to 162 s each on 16 vCPUs (AMD EPYC).", "optB88-vdW single point on a slab in our DFT code, with a search for lower electronic states, 2 runs (84 to 87 atoms): 29 to 35 s each on 16 vCPUs (AMD EPYC).", "RPBE single point on a slab in our DFT code, with a search for lower electronic states, 2 runs (84 to 87 atoms): 37 to 41 s each on 16 vCPUs (AMD EPYC).", "searches for saddles and their ends with a learned potential, and not DFT (87 atoms): 18 s on one shared H100.", "rev-vdW-DF2 force constants of an adsorbate by finite differences in our DFT code (87 atoms): 245 s on 16 vCPUs (AMD EPYC)."]}